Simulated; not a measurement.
{"formula": "Sc6TiIn5", "space_group": "Cmmm", "property": "Bader charges", "method": {"name": "r²SCAN, with Bader's analysis of the density", "program": "our DFT code", "known_error": "In our tests on over 100 crystals, our DFT code's and VASP's mean charges of an element differed by 0.01 e in the median, and by about 0.3 e at most, in perchlorates, where our DFT code's match a calculation with all the electrons."}, "notes": ["Sites are numbered by element in the order of the structure's list, and are given only where an element's atoms differ by 0.05 e or more.", "A Bader charge is not an oxidation state: in a salt it's usually smaller, and in an alloy it also counts how the atoms share the space.", "Our own script averages the atoms' charges, and gives any maximum of the density on a bond between two like atoms of a non-metal or metalloid to those atoms.", "Electrons between the atoms, as in an electride, count as an atom's unless the density has a maximum there.", "The remaining notes are on the crystal's structure and ground state.", "r²SCAN can give a metal moments that are too large, or that the real one lacks, and can choose the wrong order."], "structure": {"cell": {"a": 4.997, "b": 15.077, "c": 7.055}, "sites": [["Sc", "4k", 0, 0, 0.2571], ["Sc", "8n", 0, 0.3326, 0.2438], ["Ti", "2b", 0.5, 0, 0], ["In", "2c", 0.5, 0, 0.5], ["In", "4i", 0, 0.155, 0], ["In", "4j", 0, 0.1687, 0.5]], "relaxed_in": "r²SCAN", "starting_structure": "a calculated one from the Alexandria database"}, "values": {"mean_charges_e": {"Sc": 1.31, "Ti": -0.06, "In": -1.57}, "charges_of_unlike_sites_e": {"In1": -1.61, "In2": -1.77, "In3": -1.35}, "mean_basin_volumes_Å3": {"Sc": 13.5, "Ti": 21.6, "In": 32.6}}, "ground_state": {"method": "r²SCAN", "program": "our DFT code", "energy_above_hull_meV_per_atom": 3, "magnetic_order": "ferromagnetic"}, "run_times": {"this_property": ["Our DFT code, r²SCAN single point with Bader charges (12 atoms, 320 k-points, spin-polarised): 42 s on 16 vCPUs (AMD EPYC)."]}}